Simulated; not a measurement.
{"formula": "VMo2B4", "space_group": "Immm", "property": "magnetic moments under pressure", "method": {"name": "r²SCAN, from cells of slightly less and more volume with the shape and atoms relaxed, at 0 K", "program": "dft", "known_error": "In our tests of r²SCAN on three strongly magnetic metals, the net moment's fall with pressure was within 12% of the measured one in two of them, but three times too small in YFe₂, and in 29 crystals whose d ln m/d ln V was 1 or more, another meta-GGA found no magnetic order in half, and typically differed by a factor of two in the rest."}, "caution": "The crystal's structure or ground state is in some doubt; see the notes after the results.", "structure": {"cell": {"a": 3.042, "b": 3.094, "c": 13.746}, "sites": [["V", "2a", 0, 0, 0], ["Mo", "4j", 0.5, 0, 0.1847], ["B", "4i", 0, 0, 0.4375], ["B", "4j", 0.5, 0, 0.37]], "relaxed_in": "r²SCAN", "starting_structure": "a guess, made by putting other elements into a structure that a learned potential had relaxed, and scaling its cell"}, "values": {"log_moment_slope_with_log_volume": null, "hydrostatic_bulk_modulus_GPa": 306}, "ground_state": {"method": "r²SCAN", "program": "dft", "energy_above_hull_meV_per_atom": 24, "magnetic_order": "antiferromagnetic", "kind_of_order_is_decided_in_this_method": false}, "notes_on_the_results": {"notes": ["With 2% less and more volume (steps of 0.02 in ln V), and the shape and atoms relaxed, in the same magnetic order, the pressure changes by +6.37 and −5.86 GPa, which is a bulk modulus of 306 GPa. Each 1% of volume changes a by 0.32%, b by 0.39% and c by 0.29%.", "The moments are too weak for a slope, at 0.047 μB per atom. From the squeezed cell to the stretched one, the integral of the spin density's size is 0.012, 0.047 and 0.067 μB per atom.", "The remaining notes are on the crystal's structure and ground state.", "The magnetic order is undecided, since the lowest states are too close to rank with confidence. Only some starts reach its moments, and DFT often gives such a metal moments that the real one lacks, so this one's may not be real."]}, "run_times": {"this_property": ["r²SCAN relaxation in a fixed cell, 8 runs (14 atoms, 672 k-points, spin-polarised): from 26 s (3 steps) to 1.8 min (4 steps) on 16 vCPUs, summing to 5.9 min."]}}